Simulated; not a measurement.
{"series": "Adatoms on W(110) with Sb in a quarter of its top layer", "what_changes": "the adatom", "about": "These values are gathered from the members' own records, and the series may have further members that aren't given here. A pair of members is compared in the methods that have both. The methods disagree on it if two put it in opposite orders, each by more than any stated margin, and it's otherwise too close to tell if one is within that margin. Signs are counted likewise. A percentage is null where the mean size is within the margin. Agreement between methods doesn't show that they're right.", "quantities": [{"quantity": "barrier for hopping, in the easiest direction, in eV", "methods_and_checks": ["Plane-wave PAW in the DFT code. Sites and paths were searched on a learned potential that was corrected to each member's first method, and were converged in every semilocal one, while any hybrid's values are single points. A barrier for hopping is the highest saddle on the lowest route that was found from the adatom's lowest site to a copy of it, less that site's energy. On flat faces, mostly of metals, r²SCAN+rVV10's barriers have a median error of 26% against 87 measurements, which misses our mark of 20%. No strained, capped, alloyed or partly covered metal was among them."], "members": [{"member": "Cu", "r²SCAN+rVV10": 0.769, "PBEsol": 0.766, "RPBE": 0.619}, {"member": "Ru", "note": "Its own record lists a doubt, and the adatom is only metastable on the surface. A rearranged structure has an adsorption energy of -8.18 eV in r²SCAN+rVV10.", "r²SCAN+rVV10": 1.355, "PBEsol": 1.287, "RPBE": 1.199}], "agreement": {"margin": 0.02, "all methods": {"on_each_member's_sign": {"agree": 2, "disagree": 0}, "on_each_pair's_order": {"agree": 1, "disagree": 0}}, "PBEsol against r²SCAN+rVV10": {"on_each_member's_sign": {"agree": 2, "disagree": 0}, "on_each_pair's_order": {"agree": 1, "disagree": 0}, "mean_difference": -0.0355, "mean_absolute_difference_as_percent_of_the_mean_size": 3.3, "mean_absolute_difference_in_changes_between_members_as_percent_of_their_mean_size": 11.1}, "RPBE against r²SCAN+rVV10": {"on_each_member's_sign": {"agree": 2, "disagree": 0}, "on_each_pair's_order": {"agree": 1, "disagree": 0}, "mean_difference": -0.153, "mean_absolute_difference_as_percent_of_the_mean_size": 14.4, "mean_absolute_difference_in_changes_between_members_as_percent_of_their_mean_size": 1.0}}}, {"quantity": "adsorption energy, in eV", "methods_and_checks": ["Plane-wave PAW in the DFT code. Sites and paths were searched on a learned potential that was corrected to each member's first method, and were converged in every semilocal one, while any hybrid's values are single points. An adsorption energy is from the clean slab and the free atom, and is negative where the atom binds. Against 26 measured adsorption energies of metal atoms, nearly all on metals, r²SCAN+rVV10's median error is 26% (0.53 eV; always guessing the measured median gives 15%), and it binds too strongly in 21. That misses our mark of 10%."], "members": [{"member": "Cu", "r²SCAN+rVV10": -3.415, "PBEsol": -3.433, "RPBE": -2.615}, {"member": "Mo", "note": "Its own record lists a doubt, and the adatom is only metastable on the surface. A rearranged structure has an adsorption energy of -7.23 eV in r²SCAN+rVV10.", "r²SCAN+rVV10": -4.125, "PBEsol": -5.15, "RPBE": -4.006}, {"member": "Ru", "note": "Its own record lists a doubt, and the adatom is only metastable on the surface. A rearranged structure has an adsorption energy of -8.18 eV in r²SCAN+rVV10.", "r²SCAN+rVV10": -5.809, "PBEsol": -6.725, "RPBE": -5.344}, {"member": "W", "note": "Its own record lists a doubt, and the adatom is only metastable on the surface. A rearranged structure has an adsorption energy of -9.98 eV in r²SCAN+rVV10.", "r²SCAN+rVV10": -5.692, "PBEsol": -6.493, "RPBE": -5.345}], "agreement": {"margin": 0.02, "all methods": {"on_each_member's_sign": {"agree": 4, "disagree": 0}, "on_each_pair's_order": {"agree": 5, "disagree": 0, "too_close_to_tell": 1}}, "PBEsol against r²SCAN+rVV10": {"on_each_member's_sign": {"agree": 4, "disagree": 0}, "on_each_pair's_order": {"agree": 6, "disagree": 0}, "mean_difference": -0.69, "mean_absolute_difference_as_percent_of_the_mean_size": 14.5, "mean_absolute_difference_in_changes_between_members_as_percent_of_their_mean_size": 35.8}, "RPBE against r²SCAN+rVV10": {"on_each_member's_sign": {"agree": 4, "disagree": 0}, "on_each_pair's_order": {"agree": 5, "disagree": 0, "too_close_to_tell": 1}, "mean_difference": 0.433, "mean_absolute_difference_as_percent_of_the_mean_size": 9.1, "mean_absolute_difference_in_changes_between_members_as_percent_of_their_mean_size": 24.7}}}]}